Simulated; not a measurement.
{"formula": "Zr8O3N", "space_group": "C2/m", "property": "surface energy and work function", "of": {"face": "(1 1 0)", "terminations": ["2 O, with 2 Zr at 1.05 Å beneath it as cut", "2 Zr, with 2 Zr at 0.43 Å and ON at 1.45 Å beneath it as cut"]}, "method": {"name": "r²SCAN on a slab", "program": "dft", "known_error": "In our r²SCAN tests, work functions were 0.2 eV too low on average and up to 0.7 (37 faces of 16 crystals), and five elements' mean surface energies within 21% of measurement; compounds' are untested."}, "notes": ["The surface stress is rough: in our test on one face of a metal, it went from 0.8 to 1.9 N/m with the mesh and the thickness.", "The cut breaks 36.0 Zr–Zr (3.20 to 3.34 Å) and 15.4 Zr–O (2.31 to 2.33 Å) bonds per nm², for the two new faces together.", "The slab's two sides differ, so its energy and stress are their means, and any pair of numbers is in the order of the terminations.", "The slab is bare and stoichiometric. A learned potential (PET-OMat) chose its cut and starting positions, from which r²SCAN relaxed it, with its middle held. A reconstruction may have been missed, and no other thickness was tried."], "values": {"mean_surface_energy_J_per_m2": 1.89, "work_function_eV": [3.79, 4.15], "mean_tensile_surface_stress_averaged_over_directions_N_per_m": 1.5, "outer_atoms_move_out_from_slab_middle_A": [{"O": -0.25}, {"Zr": -0.1}]}, "structure": {"cell": {"a": 10.375, "b": 6.577, "c": 7.695, "beta": 132.32}, "sites": [["Zr", "4i", 0.2101, 0, 0.672], ["Zr", "4i", 0.2961, 0, 0.3331], ["Zr", "8j", 0.043, 0.2539, 0.8349], ["O", "2a", 0, 0, 0], ["O", "4f", 0.25, 0.25, 0.5], ["N", "2b", 0, 0.5, 0]], "relaxed_in": "r²SCAN", "starting_structure": "a calculated one from the Alexandria database", "slab": {"atoms": 36, "thickness_A": 15.0, "surface_cell": {"a": 6.14, "b": 6.57, "gamma": 74.4}}}, "ground_state": {"method": "r²SCAN", "program": "dft", "energy_above_hull_meV_per_atom": 56, "magnetic_order": "none"}, "notes_on_the_results": {"notes": ["Another cut of this face gives 1.89 J/m²."]}, "run_times": {"this_property": ["The learned potential PET-OMat, first guess at the structure, which DFT may not use (12 atoms): 32 s on 4 vCPUs (AMD EPYC).", "The learned potential PET-OMat, screening and relaxations of candidate slabs, 3 runs (at most 112 atoms): from 69 s (1 face) to 6.2 min (14 faces) on 16 vCPUs (AMD EPYC), summing to 8.6 min.", "r²SCAN relaxation in a fixed cell (36 atoms, 36 k-points, cell with vacuum, 6 steps): 6 s on one H100 GPU.", "r²SCAN relaxation in a fixed cell, 4 runs (cell with vacuum): from 33 s (24 atoms, 36 k-points, 8 steps) to 2.1 min (72 atoms, 18 k-points, 6 steps) on 16 vCPUs (AMD EPYC), summing to 4.9 min.", "r²SCAN single point, 7 runs: from 21 s (12 atoms, 972 k-points) to 2.6 min (72 atoms, 45 k-points, cell with vacuum) on 16 vCPUs (AMD EPYC), summing to 9.1 min.", "r²SCAN single point, 2 runs (12 atoms, 1,053 k-points): 1.8 to 3.0 min each on 4 vCPUs.", "Together these used 6.4 vCPU-hours and 6 s of an H100.", "These runs were for 5 cuts of its faces together."]}}